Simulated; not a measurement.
{"material": "amorphous Hf₀.₉Si₀.₁O₂ on Ga₂AsP", "family": "amorphous insulators on silicon, germanium and other cubic channels", "design": {"channel": "Ga2AsP", "host": "Hf", "guest": "Si", "share": 0.1, "nitrogen": 0}, "what": "one periodic stack of amorphous Hf₀.₉Si₀.₁O₂ and Ga₂AsP(001), with two interfaces", "formula": "Ga48Hf36As20O92P20Si4", "method": "A stack is periodic, with two abrupt interfaces on Ga₂AsP(001), and has no native oxide, interlayer, hydrogen or fixed charge. Both of the channel's faces end in Ga. The insulator has just enough extra anions to take the electrons of the faces' cut bonds. The channel is an unstrained, ordered cell of eight atoms, and not a random alloy. The insulator was melted and quenched between the faces by the learned potential PET-MAD, with every mass set to 25 u, under restraints that keep the channel whole, its back bonds free of anions, the anions apart and the film unpolarised. Then r²SCAN relaxed it for up to about eight steps at one k-point, with the channel's inner planes held, and lined up the two sides by the potentials at their atoms. The insulator's edges are medians over 6 cells of the glass alone, which PET-MAD quenched and r²SCAN relaxed. They are from PBE0 with 1/ε∞ of exact exchange, in one snapshot of PET-MAD's zero-point and 300 K vibrations. The channel's edges are HSE06's at r²SCAN's lattice, with the valence edge raised as spin–orbit coupling raises r²SCAN's. The code is our DFT code, but for the channel's lattice and spin–orbit shift and the glass's ε∞, which are VASP's.", "check_against_measurements": {"summary": "This method failed its check, against internal photoemission from one group on 12 channels and photoemission from seven groups on silicon. Between channels, a change in the insulator's conduction edge over the channel's valence edge was 0.68 eV off (root mean square), where 0.5 was allowed and predicting no change gives 0.70. A change of insulator was 0.69 eV off for electrons, against 0.64, and 0.87 for holes, against 0.92. Without silica, both were about twice as far off as predicting no change. Against internal photoemission, the conduction edges of insulators other than silica lay 0.5 eV too low on silicon, on average, and 0.5 eV too high on germanium. Barriers for holes were 0.7 eV too high on average, and Al₂O₃'s and HfO₂'s on silicon 0.9 to 2.3 eV too high. Nine of the alloy channels weren't compared, SiGe among them. The channel's gap, which the barrier for electrons subtracts, is unchecked, as are the density, the permittivity and the bonds.", "properties": {}}, "caveats": ["The potential feels no long-range field, and it sets where the ions near the interface end up, and so the interface's dipole. Melting eight pairs again in r²SCAN moved their mean barriers by up to 0.7 eV, and the standard errors leave that out.", "A stack has a gap if r²SCAN gives it over 0.3 eV at its one k-point. The others are averaged in, and the mean is unsound if they are the majority.", "By our own rule, a cell is partly crystallised if its cations' strongest Bragg peak is over half a perfect crystal's. Glassy ones have 0.15 to 0.4 of it, and some lie between.", "The hybrid's gaps of these glasses can miss those of real films by about 2 eV either way. Silica's is 9.9 eV against a measured 8.9 (Afanas'ev and Stesmans, 2000)."], "this_stack": {"electron_barrier_ev": 2.032, "hole_barrier_ev": 2.633, "r2scan_gap_at_one_k_point_ev": 1.781}, "mean_of_all_stacks": {"electron_barrier_ev": 1.843, "hole_barrier_ev": 2.821, "percent_with_a_gap": 100.0}, "partly_crystallised": false, "strongest_bragg_peak_of_the_cations": 0.202, "mean_atom_of_the_channel_faces": {"bonds_to_insulator_anions": 2.062, "bonds_to_insulator_cations": 0.0, "bonds_along_the_face": 0.0, "share_with_under_four_bonds": 0.0}, "largest_force_left_ev_angstrom": 0.027, "quench_ps": 13.8, "structure_from_learned_potential": {"lattice_angstrom": [[11.115, 0.0, 0.0], [0.0, 11.115, 0.0], [0.0, 0.0, 30.891]], "sites_fractional": [["Ga", 0.0398, 0.9841, 0.4573], ["Ga", 0.2749, 0.2979, 0.4446], ["Ga", 0.0163, 0.5124, 0.4431], ["Ga", 0.2401, 0.729, 0.4581], ["Ga", 0.5423, 0.0234, 0.4465], ["Ga", 0.7383, 0.239, 0.4556], ["Ga", 0.5146, 0.4928, 0.4437], ["Ga", 0.7212, 0.6949, 0.4684], ["P", 0.1319, 0.385, 0.3993], ["As", 0.3781, 0.1304, 0.4084], ["P", 0.141, 0.866, 0.4068], ["As", 0.3801, 0.6299, 0.4068], ["P", 0.6378, 0.366, 0.4033], ["As", 0.8948, 0.1226, 0.4149], ["P", 0.6368, 0.8688, 0.4078], ["As", 0.867, 0.6336, 0.4078], ["Ga", 0.0051, 0.2466, 0.3615], ["Ga", 0.2512, 0.0021, 0.3614], ["Ga", 0.0045, 0.752, 0.3615], ["Ga", 0.2543, 0.5115, 0.3581], ["Ga", 0.5064, 0.2492, 0.3598], ["Ga", 0.7545, 0.9996, 0.3644], ["Ga", 0.5094, 0.7589, 0.3616], ["Ga", 0.7507, 0.5022, 0.3602], ["P", 0.125, 0.125, 0.3148], ["As", 0.375, 0.375, 0.3148], ["P", 0.125, 0.625, 0.3148], ["As", 0.375, 0.875, 0.3148], ["P", 0.625, 0.125, 0.3148], ["As", 0.875, 0.375, 0.3148], ["P", 0.625, 0.625, 0.3148], ["As", 0.875, 0.875, 0.3148], ["Ga", 0.0044, 0.0, 0.2699], ["Ga", 0.2456, 0.25, 0.2699], ["Ga", 0.0044, 0.5, 0.2699], ["Ga", 0.2456, 0.75, 0.2699], ["Ga", 0.5044, 0.0, 0.2699], ["Ga", 0.7456, 0.25, 0.2699], ["Ga", 0.5044, 0.5, 0.2699], ["Ga", 0.7456, 0.75, 0.2699], ["P", 0.125, 0.375, 0.2249], ["As", 0.375, 0.125, 0.2249], ["P", 0.125, 0.875, 0.2249], ["As", 0.375, 0.625, 0.2249], ["P", 0.625, 0.375, 0.2249], ["As", 0.875, 0.125, 0.2249], ["P", 0.625, 0.875, 0.2249], ["As", 0.875, 0.625, 0.2249], ["Ga", 0.0044, 0.25, 0.1799], ["Ga", 0.2456, 0.0, 0.1799], ["Ga", 0.0044, 0.75, 0.1799], ["Ga", 0.2456, 0.5, 0.1799], ["Ga", 0.5044, 0.25, 0.1799], ["Ga", 0.7456, 0.0, 0.1799], ["Ga", 0.5044, 0.75, 0.1799], ["Ga", 0.7456, 0.5, 0.1799], ["P", 0.125, 0.125, 0.1349], ["As", 0.375, 0.375, 0.1349], ["P", 0.125, 0.625, 0.1349], ["As", 0.375, 0.875, 0.1349], ["P", 0.625, 0.125, 0.1349], ["As", 0.875, 0.375, 0.1349], ["P", 0.625, 0.625, 0.1349], ["As", 0.875, 0.875, 0.1349], ["Ga", 0.9989, 0.0058, 0.0869], ["Ga", 0.2488, 0.246, 0.0916], ["Ga", 0.0024, 0.5054, 0.0919], ["Ga", 0.2377, 0.7535, 0.09], ["Ga", 0.5081, 0.0013, 0.0909], ["Ga", 0.7437, 0.252, 0.088], ["Ga", 0.5056, 0.5049, 0.0916], ["Ga", 0.744, 0.751, 0.0923], ["P", 0.1207, 0.3732, 0.051], ["As", 0.3871, 0.1314, 0.0462], ["P", 0.1233, 0.8781, 0.041], ["As", 0.3684, 0.6247, 0.0472], ["P", 0.6383, 0.4024, 0.0467], ["As", 0.8605, 0.1193, 0.0369], ["P", 0.6333, 0.8775, 0.0475], ["As", 0.8751, 0.6347, 0.0474], ["Ga", 0.9703, 0.2844, 0.0058], ["Ga", 0.2703, 0.9917, 0.0037], ["Ga", 0.9807, 0.7642, 0.9985], ["Ga", 0.269, 0.4645, 0.0088], ["Ga", 0.515, 0.2769, 0.0078], ["Ga", 0.7566, 0.9621, 0.9888], ["Ga", 0.4861, 0.7708, 0.0107], ["Ga", 0.7676, 0.5177, 0.9936], ["O", 0.0867, 0.1364, 0.7367], ["Hf", 0.3171, 0.9766, 0.528], ["Hf", 0.6491, 0.653, 0.6076], ["O", 0.4098, 0.3827, 0.4727], ["Hf", 0.4832, 0.8859, 0.6467], ["Hf", 0.5951, 0.5316, 0.7182], ["O", 0.7475, 0.435, 0.7227], ["O", 0.3365, 0.2846, 0.658], ["O", 0.956, 0.7213, 0.6638], ["Hf", 0.0436, 0.4785, 0.9398], ["Si", 0.6071, 0.3086, 0.9245], ["O", 0.999, 0.444, 0.5757], ["O", 0.6446, 0.9822, 0.9463], ["O", 0.5562, 0.7206, 0.5508], ["O", 0.3987, 0.5689, 0.8895], ["O", 0.8076, 0.8032, 0.7882], ["O", 0.9547, 0.1656, 0.553], ["O", 0.8121, 0.5965, 0.5913], ["O", 0.9233, 0.6636, 0.8455], ["Hf", 0.4353, 0.8848, 0.8265], ["Hf", 0.3882, 0.6911, 0.5648], ["O", 0.3922, 0.8928, 0.9821], ["Hf", 0.6023, 0.9009, 0.542], ["Hf", 0.7849, 0.1931, 0.5643], ["O", 0.5433, 0.7409, 0.956], ["O", 0.0553, 0.1031, 0.8619], ["O", 0.6444, 0.6714, 0.7598], ["O", 0.8033, 0.0604, 0.8619], ["O", 0.6959, 0.0353, 0.5708], ["O", 0.2145, 0.0547, 0.5808], ["Si", 0.2509, 0.753, 0.785], ["O", 0.1694, 0.8193, 0.6721], ["O", 0.0294, 0.3259, 0.8019], ["O", 0.7164, 0.7317, 0.8751], ["Hf", 0.9341, 0.0567, 0.7254], ["O", 0.6439, 0.643, 0.6696], ["Hf", 0.3686, 0.4068, 0.918], ["O", 0.6371, 0.8455, 0.6122], ["O", 0.4452, 0.3684, 0.8517], ["O", 0.973, 0.0175, 0.7937], ["Hf", 0.9141, 0.7705, 0.5365], ["O", 0.8825, 0.8644, 0.5882], ["O", 0.445, 0.053, 0.6432], ["O", 0.9855, 0.4385, 0.4961], ["Hf", 0.5802, 0.6265, 0.9064], ["O", 0.4949, 0.7935, 0.8787], ["O", 0.5053, 0.8559, 0.7089], ["Hf", 0.1039, 0.163, 0.7987], ["O", 0.5222, 0.4519, 0.7753], ["O", 0.199, 0.3111, 0.4995], ["O", 0.8003, 0.1508, 0.6325], ["O", 0.7406, 0.8997, 0.6844], ["O", 0.4968, 0.5521, 0.5986], ["O", 0.0284, 0.4646, 0.8798], ["O", 0.9744, 0.5285, 0.7644], ["Hf", 0.4961, 0.9122, 0.928], ["Hf", 0.7847, 0.3258, 0.663], ["O", 0.2508, 0.6857, 0.7401], ["O", 0.1241, 0.719, 0.8097], ["Hf", 0.7481, 0.6434, 0.816], ["O", 0.8362, 0.6193, 0.5084], ["O", 0.2759, 0.1587, 0.8121], ["O", 0.2566, 0.2696, 0.8948], ["Hf", 0.8812, 0.3736, 0.761], ["O", 0.2206, 0.495, 0.9513], ["Hf", 0.6655, 0.8548, 0.7393], ["O", 0.3835, 0.3635, 0.9845], ["O", 0.5556, 0.4498, 0.9324], ["O", 0.1327, 0.6074, 0.475], ["Hf", 0.4476, 0.4147, 0.642], ["O", 0.3796, 0.7094, 0.8092], ["O", 0.7368, 0.8253, 0.5091], ["O", 0.3708, 0.1541, 0.534], ["O", 0.6482, 0.2537, 0.9704], ["Hf", 0.2698, 0.6657, 0.6772], ["O", 0.0067, 0.8576, 0.7356], ["Hf", 0.1281, 0.1776, 0.542], ["O", 0.3035, 0.5278, 0.5462], ["Hf", 0.1247, 0.1597, 0.9209], ["Hf", 0.976, 0.8363, 0.8015], ["O", 0.8626, 0.8454, 0.965], ["Hf", 0.7077, 0.0848, 0.8091], ["Hf", 0.3981, 0.1889, 0.8553], ["O", 0.238, 0.4957, 0.8144], ["O", 0.4227, 0.8983, 0.5743], ["Si", 0.9336, 0.0303, 0.8818], ["O", 0.8718, 0.2314, 0.7134], ["O", 0.899, 0.4211, 0.9796], ["O", 0.4216, 0.0104, 0.8755], ["O", 0.2222, 0.0508, 0.9526], ["O", 0.2751, 0.8954, 0.7939], ["O", 0.7688, 0.3536, 0.5933], ["O", 0.4779, 0.2387, 0.9167], ["Hf", 0.7965, 0.9642, 0.6291], ["O", 0.5998, 0.5549, 0.8445], ["O", 0.7615, 0.0217, 0.7526], ["Hf", 0.3458, 0.17, 0.6107], ["O", 0.6029, 0.5867, 0.4791], ["O", 0.7695, 0.3106, 0.5108], ["O", 0.9652, 0.9664, 0.667], ["O", 0.5566, 0.1814, 0.8216], ["O", 0.479, 0.9488, 0.4964], ["O", 0.6028, 0.3806, 0.6677], ["Hf", 0.4084, 0.529, 0.8217], ["Hf", 0.3628, 0.3412, 0.5348], ["O", 0.465, 0.3033, 0.5873], ["O", 0.6916, 0.3169, 0.883], ["O", 0.9582, 0.0724, 0.931], ["O", 0.7518, 0.6012, 0.941], ["O", 0.5837, 0.9333, 0.7969], ["O", 0.6445, 0.1195, 0.4775], ["O", 0.763, 0.2513, 0.7941], ["O", 0.1618, 0.5635, 0.645], ["O", 0.0046, 0.6604, 0.9484], ["O", 0.9518, 0.8834, 0.873], ["O", 0.4177, 0.5416, 0.6894], ["O", 0.2911, 0.7841, 0.5139], ["Hf", 0.9867, 0.573, 0.6284], ["O", 0.3757, 0.7406, 0.6296], ["Hf", 0.8716, 0.7347, 0.9068], ["Hf", 0.121, 0.5179, 0.5338], ["Hf", 0.0636, 0.5245, 0.8187], ["O", 0.1632, 0.0496, 0.4949], ["O", 0.0526, 0.6641, 0.5626], ["O", 0.9153, 0.4417, 0.6613], ["Si", 0.029, 0.8349, 0.6828], ["Hf", 0.8454, 0.4612, 0.5407], ["O", 0.2224, 0.2979, 0.5784], ["Hf", 0.6356, 0.3628, 0.8228], ["O", 0.9879, 0.8732, 0.4956], ["O", 0.7857, 0.4678, 0.8095], ["O", 0.0702, 0.2944, 0.9572]]}, "structure_after_r2scan": {"lattice_angstrom": [[11.115, 0.0, 0.0], [0.0, 11.115, 0.0], [0.0, 0.0, 30.891]], "sites_fractional": [["Ga", 0.0274, 0.9788, 0.454], ["Ga", 0.2695, 0.2887, 0.4429], ["Ga", 0.0073, 0.502, 0.4407], ["Ga", 0.2288, 0.7239, 0.4554], ["Ga", 0.5363, 0.0172, 0.4456], ["Ga", 0.7297, 0.2344, 0.4521], ["Ga", 0.5088, 0.483, 0.4447], ["Ga", 0.7198, 0.6846, 0.4665], ["P", 0.1293, 0.3801, 0.3979], ["As", 0.3752, 0.1251, 0.4071], ["P", 0.1348, 0.8627, 0.4047], ["As", 0.3785, 0.6262, 0.4078], ["P", 0.6302, 0.3619, 0.4013], ["As", 0.8889, 0.1204, 0.4129], ["P", 0.635, 0.865, 0.4072], ["As", 0.8627, 0.6279, 0.4061], ["Ga", 0.0023, 0.244, 0.3606], ["Ga", 0.2475, 0.9989, 0.3607], ["Ga", 0.0009, 0.7478, 0.3608], ["Ga", 0.2526, 0.5093, 0.3583], ["Ga", 0.5017, 0.2446, 0.3587], ["Ga", 0.7504, 0.9974, 0.3638], ["Ga", 0.5074, 0.7555, 0.3616], ["Ga", 0.7455, 0.4987, 0.3594], ["P", 0.125, 0.125, 0.3148], ["As", 0.375, 0.375, 0.3148], ["P", 0.125, 0.625, 0.3148], ["As", 0.375, 0.875, 0.3148], ["P", 0.625, 0.125, 0.3148], ["As", 0.875, 0.375, 0.3148], ["P", 0.625, 0.625, 0.3148], ["As", 0.875, 0.875, 0.3148], ["Ga", 0.0044, 0.0, 0.2699], ["Ga", 0.2456, 0.25, 0.2699], ["Ga", 0.0044, 0.5, 0.2699], ["Ga", 0.2456, 0.75, 0.2699], ["Ga", 0.5044, 0.0, 0.2699], ["Ga", 0.7456, 0.25, 0.2699], ["Ga", 0.5044, 0.5, 0.2699], ["Ga", 0.7456, 0.75, 0.2699], ["P", 0.125, 0.375, 0.2249], ["As", 0.375, 0.125, 0.2249], ["P", 0.125, 0.875, 0.2249], ["As", 0.375, 0.625, 0.2249], ["P", 0.625, 0.375, 0.2249], ["As", 0.875, 0.125, 0.2249], ["P", 0.625, 0.875, 0.2249], ["As", 0.875, 0.625, 0.2249], ["Ga", 0.0044, 0.25, 0.1799], ["Ga", 0.2456, 0.0, 0.1799], ["Ga", 0.0044, 0.75, 0.1799], ["Ga", 0.2456, 0.5, 0.1799], ["Ga", 0.5044, 0.25, 0.1799], ["Ga", 0.7456, 0.0, 0.1799], ["Ga", 0.5044, 0.75, 0.1799], ["Ga", 0.7456, 0.5, 0.1799], ["P", 0.125, 0.125, 0.1349], ["As", 0.375, 0.375, 0.1349], ["P", 0.125, 0.625, 0.1349], ["As", 0.375, 0.875, 0.1349], ["P", 0.625, 0.125, 0.1349], ["As", 0.875, 0.375, 0.1349], ["P", 0.625, 0.625, 0.1349], ["As", 0.875, 0.875, 0.1349], ["Ga", 0.9978, 0.0042, 0.0864], ["Ga", 0.2471, 0.2461, 0.0913], ["Ga", 0.0005, 0.5066, 0.0915], ["Ga", 0.2367, 0.7523, 0.0895], ["Ga", 0.506, 0.0022, 0.09], ["Ga", 0.7426, 0.2508, 0.0876], ["Ga", 0.5035, 0.506, 0.0911], ["Ga", 0.742, 0.7529, 0.0911], ["P", 0.1155, 0.3713, 0.0503], ["As", 0.3796, 0.1276, 0.0444], ["P", 0.1163, 0.8717, 0.0399], ["As", 0.3639, 0.6215, 0.0454], ["P", 0.6321, 0.3982, 0.0455], ["As", 0.8554, 0.1148, 0.0359], ["P", 0.6287, 0.8776, 0.0449], ["As", 0.8686, 0.6304, 0.0458], ["Ga", 0.9635, 0.2823, 0.0059], ["Ga", 0.26, 0.9869, 0.002], ["Ga", 0.9714, 0.7581, 0.9954], ["Ga", 0.2603, 0.4619, 0.0067], ["Ga", 0.5062, 0.2738, 0.0063], ["Ga", 0.7497, 0.961, 0.984], ["Ga", 0.4801, 0.7697, 0.0087], ["Ga", 0.7572, 0.5115, 0.9926], ["O", 0.0668, 0.1248, 0.7342], ["Hf", 0.3007, 0.9687, 0.5256], ["Hf", 0.6217, 0.6372, 0.6047], ["O", 0.399, 0.3758, 0.4724], ["Hf", 0.481, 0.8741, 0.6511], ["Hf", 0.5693, 0.5229, 0.7152], ["O", 0.7231, 0.426, 0.7179], ["O", 0.3127, 0.2678, 0.6562], ["O", 0.9166, 0.7087, 0.6627], ["Hf", 0.0296, 0.47, 0.9376], ["Si", 0.5905, 0.2968, 0.9215], ["O", 0.9793, 0.4462, 0.5728], ["O", 0.6355, 0.9704, 0.9413], ["O", 0.5292, 0.701, 0.5458], ["O", 0.3781, 0.5559, 0.8868], ["O", 0.7824, 0.7929, 0.7862], ["O", 0.9307, 0.1577, 0.5479], ["O", 0.7863, 0.5866, 0.5884], ["O", 0.9002, 0.6515, 0.8427], ["Hf", 0.4109, 0.8727, 0.8249], ["Hf", 0.3638, 0.6864, 0.5646], ["O", 0.3842, 0.8912, 0.9798], ["Hf", 0.5793, 0.8838, 0.5397], ["Hf", 0.7601, 0.1835, 0.5586], ["O", 0.5278, 0.7323, 0.953], ["O", 0.0324, 0.0941, 0.8594], ["O", 0.6216, 0.6606, 0.7571], ["O", 0.7812, 0.0531, 0.8576], ["O", 0.6694, 0.0246, 0.5674], ["O", 0.1949, 0.0428, 0.5773], ["Si", 0.2254, 0.7436, 0.7835], ["O", 0.1315, 0.8078, 0.6678], ["O", 0.0045, 0.3155, 0.7977], ["O", 0.6969, 0.7186, 0.8732], ["Hf", 0.911, 0.0501, 0.7241], ["O", 0.6137, 0.642, 0.6673], ["Hf", 0.3509, 0.3937, 0.9162], ["O", 0.62, 0.8245, 0.6053], ["O", 0.4223, 0.3558, 0.8483], ["O", 0.9482, 0.0092, 0.7909], ["Hf", 0.8984, 0.7739, 0.5353], ["O", 0.8648, 0.8703, 0.5862], ["O", 0.4291, 0.0356, 0.6401], ["O", 0.9738, 0.4296, 0.4935], ["Hf", 0.5605, 0.6149, 0.9039], ["O", 0.4757, 0.7811, 0.8755], ["O", 0.4661, 0.8369, 0.7135], ["Hf", 0.0819, 0.1534, 0.7962], ["O", 0.4988, 0.4423, 0.7723], ["O", 0.1877, 0.2912, 0.4959], ["O", 0.7744, 0.1425, 0.6276], ["O", 0.6591, 0.9082, 0.677], ["O", 0.4649, 0.5416, 0.5975], ["O", 0.0122, 0.455, 0.8776], ["O", 0.9491, 0.5202, 0.7613], ["Hf", 0.4843, 0.9022, 0.9251], ["Hf", 0.7598, 0.3151, 0.6583], ["O", 0.2241, 0.6838, 0.7373], ["O", 0.0985, 0.7071, 0.8075], ["Hf", 0.7263, 0.6318, 0.8139], ["O", 0.8393, 0.6172, 0.5064], ["O", 0.2538, 0.1494, 0.8096], ["O", 0.2377, 0.2555, 0.8932], ["Hf", 0.8558, 0.3659, 0.7567], ["O", 0.2064, 0.4858, 0.9492], ["Hf", 0.6328, 0.8437, 0.7383], ["O", 0.3735, 0.3586, 0.9827], ["O", 0.5389, 0.4382, 0.9283], ["O", 0.1182, 0.6047, 0.4712], ["Hf", 0.4171, 0.4039, 0.6411], ["O", 0.3535, 0.6979, 0.807], ["O", 0.719, 0.813, 0.5078], ["O", 0.3582, 0.143, 0.5332], ["O", 0.6342, 0.2454, 0.9674], ["Hf", 0.2459, 0.6643, 0.6748], ["O", 0.9798, 0.844, 0.7342], ["Hf", 0.1068, 0.1665, 0.5392], ["O", 0.2771, 0.5204, 0.5444], ["Hf", 0.1027, 0.1487, 0.9193], ["Hf", 0.9504, 0.8261, 0.7998], ["O", 0.8508, 0.8369, 0.9623], ["Hf", 0.685, 0.0743, 0.8049], ["Hf", 0.3762, 0.1766, 0.8531], ["O", 0.2144, 0.4856, 0.81], ["O", 0.4031, 0.883, 0.5703], ["Si", 0.9099, 0.022, 0.8789], ["O", 0.848, 0.2209, 0.7094], ["O", 0.8883, 0.4152, 0.9786], ["O", 0.4008, 0.998, 0.8733], ["O", 0.1988, 0.0404, 0.9515], ["O", 0.2485, 0.8856, 0.7939], ["O", 0.7481, 0.344, 0.5887], ["O", 0.4611, 0.227, 0.9139], ["Hf", 0.7618, 0.9582, 0.6251], ["O", 0.5775, 0.5445, 0.8415], ["O", 0.7372, 0.0056, 0.7481], ["Hf", 0.3274, 0.1547, 0.6085], ["O", 0.6177, 0.5604, 0.4781], ["O", 0.7541, 0.3069, 0.5066], ["O", 0.9193, 0.9497, 0.6677], ["O", 0.5338, 0.1691, 0.8182], ["O", 0.4631, 0.9409, 0.4928], ["O", 0.5778, 0.3747, 0.6632], ["Hf", 0.3844, 0.5175, 0.8195], ["Hf", 0.3393, 0.3333, 0.5341], ["O", 0.4413, 0.2943, 0.5864], ["O", 0.6718, 0.3048, 0.879], ["O", 0.9324, 0.0638, 0.9282], ["O", 0.7358, 0.5914, 0.9392], ["O", 0.5588, 0.9226, 0.7944], ["O", 0.6397, 0.1141, 0.4757], ["O", 0.7373, 0.2395, 0.7886], ["O", 0.1383, 0.5585, 0.6432], ["O", 0.9905, 0.6512, 0.9452], ["O", 0.9271, 0.875, 0.87], ["O", 0.3917, 0.5321, 0.6881], ["O", 0.2718, 0.7759, 0.5114], ["Hf", 0.9627, 0.5633, 0.6268], ["O", 0.3603, 0.7371, 0.6302], ["Hf", 0.8522, 0.723, 0.9054], ["Hf", 0.0985, 0.5275, 0.5314], ["Hf", 0.0399, 0.5125, 0.8156], ["O", 0.149, 0.041, 0.4916], ["O", 0.0354, 0.67, 0.5627], ["O", 0.8931, 0.4281, 0.6576], ["Si", 0.9929, 0.8203, 0.6816], ["Hf", 0.8271, 0.4556, 0.5368], ["O", 0.2007, 0.2831, 0.5761], ["Hf", 0.6115, 0.3506, 0.8196], ["O", 0.9677, 0.8694, 0.4912], ["O", 0.7611, 0.4557, 0.8056], ["O", 0.0563, 0.2852, 0.9553]]}, "definitions": "The barrier for holes is the channel's valence edge less the insulator's, and that for electrons is the insulator's conduction edge less the channel's. By our own rule, the glass's valence edge passes over one filled level for every 20 anions, which in oxides usually puts it 0.2 to 0.7 eV under the highest, and with nitrogen can put it further. Its conduction edge passes over up to as many empty levels that are spread over fewer than ten atoms.", "run_times": ["r²SCAN and HSE06 on the channel's crystal in our DFT code (8 atoms): 49 s on 16 vCPUs (AMD EPYC).", "melt, quench and vibrations of the glass with PET-MAD, 6 runs (99 atoms): 1,576 to 2,757 s each on 4 vCPUs (AMD EPYC).", "r²SCAN relaxation of the glass in our DFT code, 6 runs (99 atoms): 158 to 299 s each on 16 vCPUs (AMD EPYC, Intel Xeon).", "levels of the glass in our DFT code, once with HSE06 and twice with dielectric-dependent PBE0, 6 runs (99 atoms): 419 to 753 s each on 16 vCPUs (AMD EPYC, Intel Xeon).", "melt and quench of the insulator on the channel with PET-MAD, 10 runs (220 atoms): 624 to 1,496 s each on 16 vCPUs (AMD EPYC, Intel Xeon).", "r²SCAN relaxation of the stack in our DFT code, 10 runs (220 atoms): 265 to 751 s each on 16 vCPUs (AMD EPYC, Intel Xeon)."]}